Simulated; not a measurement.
{"property": "capture of carriers at a defect's level", "host": "Hf₀.₅Zr₀.₅O₂ in hafnia's polar orthorhombic form, with Hf and Zr in alternate (001) planes", "formula": "HfZrO4", "space_group": "Pc", "defect": "F on a site of O next to an interstitial O", "symbol": "F_O–O_i", "level": "(+2/+1)", "lies_on": "site 2 of O's 4 kinds (2 Hf and 1 Zr at a mean 2.11 Å in the crystal)", "series": ["Capture at the levels of F_O–O_i in Hf₀.₅Zr₀.₅O₂ in hafnia's polar orthorhombic form, with Hf and Zr in alternate (001) planes", "Capture at the (+2/+1) level of F_O in Hf₀.₅Zr₀.₅O₂ in hafnia's polar orthorhombic form, with Hf and Zr in alternate (001) planes, alone and with a neighbouring defect", "Capture at the (+2/+1) level of O_i in Hf₀.₅Zr₀.₅O₂ in hafnia's polar orthorhombic form, with Hf and Zr in alternate (001) planes, alone and with a neighbouring defect"], "method": "Every value is calculated by DFT, and not measured, in our plane-wave PAW DFT code. Each is under its method's name: the screened hybrid HSE06; DD-r²SCAN, which is r²SCAN with a share of 1/ε∞ = 0.205 of unscreened exact exchange; the middle-range hybrid HISS; or plain r²SCAN, whose gap is too narrow. The cell has 144 sites, on r²SCAN's lattice, with one mean-value k-point and smooth cutoffs centred on 510 eV (HSE06 and HISS) and 570 eV (DD-r²SCAN and r²SCAN). Each charge's start came from a search of many sites, shapes and spins in r²SCAN and HSE06, on an earlier build. HSE06 relaxed those starts. To find two states that a downhill path joins, one charge's structure is then given the other charge and relaxed. Each method relaxed both states at those spins, and followed each along the line through the minima, with closed shells kept unpolarised. Lower electronic states were searched for at both minima's structures, and not at the other points. The points take a looser SCF tolerance than the default, which moved a test's energy by under 0.2 meV. Where the carrier leaves its orbital on the defect, the difference of the two curves is extended as a straight line. Levels have Kumagai and Oba's correction (Phys. Rev. B 89, 195205), and count from that method's own band edges. The ions beyond the cell are added, as a second vibration that a point charge displaces, to the relaxation energies, Huang–Rhys factors, light, barriers and cross-sections. Cross-sections follow Alkauskas, Yan and Van de Walle (Phys. Rev. B 90, 075202), on each method's anharmonic curves. All take HSE06's electron–phonon coupling with the bands within 26 meV of the edge, uncorrected for the cell's charge, and a point charge's Sommerfeld factor at HSE06's harmonic mean mass. That analysis is by our own code. There is no spin–orbit coupling, dispersion term, vibrational entropy or narrowing of the gap by vibrations.", "lab_check": {"result": "This kind missed most of the marks that were set before it was compared with measurements. Only its levels passed. The figures are HSE06's, mostly for Si, Ge and GaN, and no gate oxide or silicon nitride was checked.", "levels": "Passed in HSE06 and DD-r²SCAN, and missed in the other two. 55 of 57 were found, and missed by 0.13 eV on average (10% of the gap), and by up to 0.67. DD-r²SCAN's missed by 0.13, HISS's by 0.18 and r²SCAN's by 0.28. Differences within a host missed by 0.14 eV, which is 90% of their mean size, though those over 0.2 eV had the right sign in 93% of pairs. The only three in oxides (Ga₂O₃ and ZnO) were all about 0.4 eV too shallow (34 to 71% of their depth). HSE06's gaps of GaN and AlN are 8% too narrow, and the other hybrids' 5 to 16% too wide. Oxides' gaps may be further off.", "relaxation_energies": "Missed. 20 were too large by 0.17 eV on average (53% of the measured mean), as an offset and not a factor, and the other hybrids' were larger still. In GaN about 0.07 eV of that comes from how the measured ones are defined. Changes within a host were good to 28%, and those over 0.1 eV had the right sign in 96% of pairs. Ten phonon energies were 37% too low, largely as they leave out the ions beyond the cell.", "light": "Missed. All 16 energies were too low, by 0.45 eV on average (17%; DD-r²SCAN's missed by 12% and HISS's by 11%) and by up to 1.3 in ZnO, though changes over 0.2 eV within a host all had the right sign. Ten widths in GaN were within 11% on average, but their order was unreliable.", "cross_sections": "Missed badly. 30 of 44 got a value. The 16 that release under three times their relaxation energy were off by a median factor of 10, and by up to 10⁵. The other 14 were off by a median factor of about 6,000, and by up to 10¹⁰ or more, nearly all too low, as were all 7 at attractive centres.", "barriers": "Missed. The cross-sections' own had a value for only 11, which missed by 0.02 eV on average, or as much as their size. Of the 16 classical barriers on the curves, 8 were under 0.1 eV, and the rest were 0.12 to 2.3 eV. So a high barrier or a small cross-section here doesn't show that the real capture is slow."}, "known_error": "A random sample, of 69 levels of 25 defects, was repeated in HSE06 in a cell about twice as large, at one k-point. In gaps over 2 eV the levels moved by 0.3% of the gap on average, the relaxation energies by 1.5% of their mean and the barriers by 5% of theirs. In narrower gaps those were 1.3%, 7% and 27%, the last mostly in a few cases. Cross-sections typically moved under twofold, but at worst by over 10⁵ (in Ge). By the later, fuller set of those repeats, about one in nine distances between the minima, and one in seven Huang–Rhys factors, moved by 10% or more. Searching 26 crossings in all coordinates changed their barriers by about 20% of their mean, and lowered 5 by over 0.1 eV. In a small cell, VASP's HSE06 repeated 172 sums of the two relaxation energies to 0.3% of their mean in the wider gaps, and to 0.5% in the narrower. In one more it ended in another electronic state, and was 55% higher. A barrier that rests on an extended curve is rough. Searching 61 defects again, with three times the random moves, found a lower state at 7 of their 183 stable charges (4%).", "definitions": "Q is the mass-weighted distance along the straight line from the higher charge's minimum (x = 0) to the lower's (x = 1). A charge's relaxation energy is its energy at the other's structure above its own minimum. Its phonon energy is from the cell's curvature along Q about that minimum, and its Huang–Rhys factor counts the phonons in its relaxation. A barrier on the curves is the least classical energy at which the two states meet, with the carrier at its band's edge. Tunnelling or a crossing off the line can make a real activation energy far lower, and a repulsive centre's field adds to it. Marcus's is (released − λ)²/4λ, for the mean relaxation energy λ, where the two are within twofold. A capture is inverted if it releases more than the final charge's relaxation energy. Light's energies are vertical ones, between the level and that band's edge. They're given where they lie in the gap and both charges keep the carrier on the defect, and don't show that it glows. A width is at half height, for a Gaussian. It takes one vibration along the line for all those in the cell, and so is narrower than they would give wherever soft and stiff ones both take part. A cross-section is for direct capture by many phonons alone, into one final structure, and is the coefficient over √(3kT/m), with the density-of-states mass. It leaves out capture through excited or hydrogen-like states, other vibrations, Auger capture and light, so a real one can be far larger. The carrier is taken to be in its band, though many oxides trap holes by themselves. A host's atom between the sites, with an empty site beside it, has sometimes just swung aside by about 1 Å, with its bonds whole. A small v is a vacancy.", "notes_with_values_in_HSE06_unless_they_name_another_method": ["In this host HSE06 traps a hole with no defect, about 0.35 eV from its band's edge. So a defect binds one only by as much as its level is deeper than that.", "Some of these results are doubtful; see the notes after them."], "band_gap_eV": {"HSE06": 5.62, "DD-r²SCAN": 6.33, "HISS": 6.49, "r²SCAN": 4.47}, "level_above_valence_band_eV": {"HSE06": 0.67, "DD-r²SCAN": 0.98, "HISS": 1.1, "r²SCAN": 0.02}, "distance_between_the_minima_u½Å": {"HSE06": 2.94, "DD-r²SCAN": 2.94, "HISS": 2.94, "r²SCAN": 2.73}, "longest_move_of_an_atom_Å": {"HSE06": 0.25, "DD-r²SCAN": 0.25, "HISS": 0.24, "r²SCAN": 0.27}, "part_of_each_relaxation_energy_from_ions_beyond_the_cell_eV": 0.29, "states": [{"charge": 2, "net_spin_μB": 1, "structure_in_HSE06": "One F lies on a 3-fold site of O, with 2 Hf at 2.13 to 2.24 Å, 4 O at 2.36 to 2.67 Å and 1 Zr at 2.45 Å. One O lies 0.70 Å from a 3-fold site of O, with 1 O at 1.29 Å and 2 Zr at 2.17 to 2.21 Å. Those two atoms are 2.36 Å apart. Of the host's other atoms, these have drawn apart: Zr–O from 2.16 to 2.98 Å.", "relaxation_is_a_rough_one_from_an_extended_curve_in": "HSE06, DD-r²SCAN and r²SCAN", "relaxation_energy_eV": {"HSE06": 1.22, "DD-r²SCAN": 1.28, "HISS": 1.46, "r²SCAN": 0.83}, "phonon_energy_meV": {"HSE06": 31, "DD-r²SCAN": 32, "HISS": 33, "r²SCAN": 27}, "Huang_Rhys_factor": {"HSE06": 34.0, "DD-r²SCAN": 35.0, "HISS": 39.0, "r²SCAN": 24.0}}, {"charge": 1, "net_spin_μB": 0, "structure_in_HSE06": "One F lies on a 3-fold site of O, with 2 Hf at 2.13 to 2.22 Å, 5 O at 2.40 to 2.75 Å and 1 Zr at 2.45 Å. One O lies 0.76 Å from a 3-fold site of O, with 1 O at 1.42 Å, 2 Zr at 2.09 to 2.14 Å and 1 Hf at 2.82 Å. Those two atoms are 2.40 Å apart. Of the host's other atoms, these have drawn together: Hf–O from 3.28 to 2.73 Å.", "relaxation_energy_eV": {"HSE06": 1.43, "DD-r²SCAN": 1.48, "HISS": 1.58, "r²SCAN": 1.16}, "phonon_energy_meV": {"HSE06": 35, "DD-r²SCAN": 36, "HISS": 37, "r²SCAN": 33}, "Huang_Rhys_factor": {"HSE06": 36.0, "DD-r²SCAN": 37.0, "HISS": 39.0, "r²SCAN": 30.0}}], "electron_capture": {"reaction": "F_O–O_i(+2) + e⁻ → F_O–O_i(+1)", "centre": "attractive", "energy_released_eV": {"HSE06": 4.95, "DD-r²SCAN": 5.35, "HISS": 5.4, "r²SCAN": 4.45}, "barrier_rests_on_an_extended_curve_in": "HSE06, DD-r²SCAN and r²SCAN", "barrier_on_the_curves_eV": {"HSE06": "over 2.5", "DD-r²SCAN": "over 2.5", "HISS": "over 2.5", "r²SCAN": "over 2.5"}, "Marcus's_barrier_eV": {"HSE06": 2.46, "DD-r²SCAN": "over 2.5", "HISS": 2.48, "r²SCAN": "over 2.5"}, "emitted_light_eV": {"HSE06": 3.51, "DD-r²SCAN": 3.87, "HISS": 3.82, "r²SCAN": 3.29}, "its_width_at_0_K_eV": {"HSE06": 0.57, "DD-r²SCAN": 0.58, "HISS": 0.6, "r²SCAN": 0.53}, "doubts_on_the_cross_section": "In HSE06 the capture releases over three times its relaxation energy, where one vibration gives far too little, and other routes usually take over. An attractive centre often captures much faster through its hydrogen-like states.", "direct_multiphonon_cross_section_at_300_K_cm²": {"HSE06": "under 1e-24", "DD-r²SCAN": "under 1e-24", "HISS": "under 1e-24", "r²SCAN": "under 1e-24"}, "in_HSE06": {"coupling_eV_per_u½Å": 0.015, "coupling_taken_at": "F_O–O_i(+2)", "Sommerfeld_factor_at_300_K": 18.0}}, "hole_capture": {"reaction": "F_O–O_i(+1) + h⁺ → F_O–O_i(+2)", "centre": "repulsive", "energy_released_eV": {"HSE06": 0.67, "DD-r²SCAN": 0.98, "HISS": 1.1, "r²SCAN": 0.02}, "barrier_rests_on_an_extended_curve_in": "HSE06, DD-r²SCAN and r²SCAN", "barrier_on_the_curves_eV": {"HSE06": 0.07, "DD-r²SCAN": 0.02, "HISS": 0.03}, "Marcus's_barrier_eV": {"HSE06": 0.08, "DD-r²SCAN": 0.03, "HISS": 0.03, "r²SCAN": 0.24}, "absorbed_light_that_frees_the_carrier_eV": {"HSE06": 2.11, "DD-r²SCAN": 2.46, "HISS": 2.68, "r²SCAN": 1.18}, "direct_multiphonon_cross_section_at_300_K_cm²": {"HSE06": 1.8e-17, "DD-r²SCAN": 1.2e-16, "HISS": 9.1e-17, "r²SCAN": 4e-20}, "its_range_among_the_hybrids_in_decades": 0.8, "in_HSE06": {"coupling_eV_per_u½Å": 0.024, "coupling_taken_at": "F_O–O_i(+2)", "Sommerfeld_factor_at_300_K": 0.016, "coefficient_at_300_K_cm³_per_s": 1.3e-10, "cross_section_cm²": {"150 K": 2.6e-18, "450 K": 4.6e-17}, "its_activation_energy_near_300_K_eV": 0.07}}, "agreement_between_methods": {"the_level_lies": {"in the gap's lower half": "HSE06, DD-r²SCAN, HISS and r²SCAN"}, "the_lower_barrier_on_the_curves_is": {"the hole's": "HSE06, DD-r²SCAN, HISS and r²SCAN"}, "the_electron's_capture_is": {"inverted": "HSE06, DD-r²SCAN, HISS and r²SCAN"}, "the_hole's_capture_is": {"not inverted": "HSE06, DD-r²SCAN, HISS and r²SCAN"}, "range_of_λ_among_the_hybrids_as_percent_of_its_mean": 13}, "atoms_in_HSE06": {"orbital_that_takes_the_carrier": "By Löwdin's projections at x = 0.5 and one k-point, which can make like atoms differ, it has 41% on O2 (mostly p) and 32% on O1 (mostly p), and 3% on the half of the atoms that is furthest from the defect.", "bonds_and_near_distances_that_change_most_Å_from_+2_to_+1": ["Hf3–O2 3.036 → 2.730", "Zr2–O2 2.977 → 2.785", "O1–Hf2 2.962 → 2.815", "O2–O1 1.294 → 1.417", "O1–Zr1 2.170 → 2.088", "Zr1–O11 2.052 → 2.131"], "columns": "atom | place at x = 0, in Å from the defect's middle | move to x = 1, in Å | moments at x = 0 and 1, in μB | Bader charges likewise", "nearest_atoms": ["O1 | -0.57 0.04 -1.03 | -0.09 -0.13 0.08 | 0.37 0.00 | -0.44 -0.72", "F1 | 0.57 -0.04 1.03 | 0.02 -0.03 0.07 | 0.00 0.00 | -0.82 -0.82", "O2 | -1.01 0.32 -2.21 | 0.24 0.04 -0.08 | 0.45 0.00 | -0.39 -0.71", "Hf1 | 1.45 1.80 1.63 | 0.01 0.00 -0.01 | 0.00 0.00 | 2.80 2.79", "Zr1 | -1.68 1.90 -0.85 | 0.06 -0.14 -0.03 | 0.00 0.00 | 2.72 2.73", "Zr2 | 1.27 -1.19 -1.03 | -0.07 0.04 0.01 | 0.01 0.00 | 2.71 2.72", "Hf2 | -1.33 -1.07 1.61 | 0.00 0.00 -0.01 | 0.00 0.00 | 2.80 2.80", "O3 | -0.17 -2.31 0.27 | 0.00 -0.04 0.03 | 0.01 0.00 | -1.39 -1.39", "O4 | -2.12 0.69 0.91 | 0.00 0.01 0.07 | 0.02 0.00 | -1.36 -1.37", "O5 | 1.83 0.61 -1.72 | 0.03 0.02 0.02 | 0.02 0.00 | -1.35 -1.36", "O6 | 3.06 0.64 0.81 | 0.01 0.01 0.01 | 0.00 0.00 | -1.38 -1.38", "O7 | -0.73 -0.03 3.36 | -0.01 -0.01 0.02 | 0.00 0.00 | -1.36 -1.36", "O8 | 0.02 -2.24 -2.32 | -0.01 -0.04 0.01 | 0.00 0.00 | -1.38 -1.38", "O9 | 0.46 -0.03 -4.29 | 0.02 0.01 -0.10 | 0.03 0.00 | -1.36 -1.36", "Hf3 | 1.36 1.67 -3.54 | -0.05 -0.04 0.04 | 0.00 0.00 | 2.79 2.80", "O10 | -2.20 0.58 -4.34 | 0.00 0.01 -0.03 | 0.00 0.00 | -1.36 -1.36", "O11 | -2.86 3.09 0.33 | 0.03 -0.04 -0.03 | 0.00 0.00 | -1.37 -1.39"]}, "curves_in_HSE06": {"columns": "x | Q in u½Å | the cell's energy in eV above its own minimum, of F_O–O_i(+2) | of F_O–O_i(+1). Brackets mark a point that the curve leaves out, as one charge's electrons are changing their state there or before it, and a dash one that wasn't obtained.", "points": ["-1.61 | -4.74 | 2.631 | (6.249)", "-1.21 | -3.55 | 1.421 | 4.626", "-0.79 | -2.33 | 0.600 | 3.231", "-0.38 | -1.11 | 0.136 | 2.045", "0.00 | 0.00 | 0.000 | 1.149", "0.25 | 0.73 | 0.062 | 0.670", "0.50 | 1.47 | 0.246 | 0.307", "0.75 | 2.20 | 0.535 | 0.079", "1.00 | 2.94 | (0.833) | 0.000", "1.34 | 3.92 | (1.056) | 0.145", "1.68 | 4.94 | – | 0.597", "2.05 | 6.02 | – | 1.384", "2.46 | 7.22 | – | 2.556"]}, "host_crystal": {"primitive_cell_Å": ["0.0000 5.0511 0.0000", "-0.0077 0.0000 5.0781", "5.2654 0.0000 -0.0080"], "supercell_matrix": [[-2, 1, -1], [1, -2, -1], [-1, -2, 1]], "nearest_image_Å": 12.5, "means_over_directions_in_r²SCAN": {"optical_permittivity": 4.88, "static_permittivity": 23.6, "mean_longitudinal_optical_phonon_meV": 83}, "masses_of_one_band_and_valley_in_HSE06": {"electron": {"density_of_states": 1.8, "harmonic_mean": 1.8}, "hole": {"density_of_states": 2.5, "harmonic_mean": 1.7}}}, "notes_on_the_results": {"notes_with_values_in_HSE06_unless_they_name_another_method": ["With no defect, this host traps two holes in HSE06 as an O–O bond, and this level is little deeper than that, if at all. "]}, "run_times": ["HSE06 relaxation and search for lower electronic states in our DFT code, 3 runs (145 atoms): 31 to 47 s each on one H100.", "HSE06 in our DFT code: both charges' relaxations, the points of both curves, and the searches for lower electronic states (145 atoms): 217 s on one H100.", "HSE06 relaxation of the perfect supercell, and band edges in the primitive cell, in our DFT code (144 atoms): 24 s on one H200.", "HSE06 electron–phonon couplings with the band edges in our DFT code (145 atoms): 140 s on one H100.", "DD-r²SCAN in our DFT code: both charges' relaxations, the points of both curves, and the searches for lower electronic states (145 atoms): 287 s on one H100.", "DD-r²SCAN relaxation of the perfect supercell, and band edges in the primitive cell, in our DFT code (144 atoms): 31 s on one H200.", "HISS in our DFT code: both charges' relaxations, the points of both curves, and the searches for lower electronic states (145 atoms): 298 s on one H100.", "HISS relaxation of the perfect supercell, and band edges in the primitive cell, in our DFT code (144 atoms): 34 s on one H200.", "r²SCAN in our DFT code: both charges' relaxations, the points of both curves, and the searches for lower electronic states (145 atoms): 1,009 s on 32 vCPUs (Intel Xeon 6975P-C).", "r²SCAN relaxation of the perfect supercell, and band edges in the primitive cell, in our DFT code (144 atoms): 30 s on 32 vCPUs (AMD EPYC)."]}